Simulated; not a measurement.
{"formula": "MoCo4Pt", "space_group": "F-43m", "property": "magnetic moments under pressure", "method": {"name": "r²SCAN, from cells of slightly less and more volume with the shape and atoms relaxed, at 0 K", "program": "dft", "known_error": "In our tests of r²SCAN on three strongly magnetic metals, the net moment's fall with pressure was within 12% of the measured one in two of them, but three times too small in YFe₂, and in 29 crystals whose d ln m/d ln V was 1 or more, another meta-GGA found no magnetic order in half, and typically differed by a factor of two in the rest."}, "notes": ["The values leave out spin–orbit coupling.", "The remaining notes are on the crystal's structure and ground state.", "r²SCAN puts the magnetic metals Cr, Fe and Co too low in energy beside many of their compounds, so one that has been made can seem unstable, most of all where that element is among its competing phases.", "r²SCAN can give a metal moments that are too large, or that the real one lacks, and can choose the wrong order."], "caution": "Some of these results are doubtful; see the notes after them.", "values": {"log_moment_slope_with_log_volume": 1.01, "hydrostatic_bulk_modulus_GPa": 228}, "structure": {"cell": {"a": 6.652}, "sites": [["Mo", "4a", 0, 0, 0], ["Co", "16e", 0.6255, 0.6255, 0.6255], ["Pt", "4c", 0.25, 0.25, 0.25]], "relaxed_in": "r²SCAN", "starting_structure": "a calculated one from the Alexandria database"}, "ground_state": {"method": "r²SCAN", "program": "dft", "energy_above_hull_meV_per_atom": 113, "magnetic_order": "ferrimagnetic", "kind_of_order_is_decided_in_this_method": false}, "notes_on_the_results": {"notes": ["With 2% less and more volume (steps of 0.02 in ln V), and the shape and atoms relaxed, in the same magnetic order, the pressure changes by +4.78 and −4.34 GPa, which is a bulk modulus of 228 GPa.", "The integral of the spin density's size, which is 1.51 μB per atom, changes by −2.05% when squeezed and by +2.01% when stretched, so d ln m/d ln V is 1.01. The net moment changes by −0.090 and +0.075 μB per formula unit.", "Its elastic constants didn't settle whether the structure is mechanically stable, and these results are for it with its symmetry kept.", "The remaining notes are on the crystal's structure and ground state.", "The magnetic order is undecided, since the lowest states are too close to rank with confidence."]}, "run_times": {"this_property": ["r²SCAN relaxation in a fixed cell, 3 runs (6 atoms, 11×11×11 k-mesh, spin-polarised): from 12 s (2 steps) to 24 s (3 steps) on 16 vCPUs (Intel Xeon), summing to 60 s."]}}